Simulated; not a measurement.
{"formula": "LiIrGe", "space_group": "P4/nmm", "property": "optical response and colour of a metal", "method": {"name": "r²SCAN", "program": "dft", "known_error": "In our tests on 21 metals, its reflectance near 633 nm missed the measured one by 4 percentage points in the median, but by 19 to 28 in copper, TiN and AuAl₂, and in an earlier test by 38 in VN."}, "notes": ["The spectrum is that of independent particles, without local fields or spin–orbit coupling. The free electrons' damping isn't calculated, but taken as 0.1 eV. The transitions between bands are smeared by 0.1 eV, and their lifetimes, which would smooth peaks and dips, are left out.", "A reflectance is a flat surface's at normal incidence, and the colour is that of its mirror reflection in daylight. They and ε are means over polarisations. The film is free-standing and has that mean ε, and the sunlight is AM1.5G. The sphere is far smaller than the wavelength, and a value for a range is a mean over photon energy.", "The lowest plasmon is taken as the first energy at which ε₁ rises through zero with an ε₂ under 2, or under 5 if that zero is sharp. The strongest peak of energy loss can lie far higher. Over 8 eV ε₁ often grazes zero, so the plasmon can be many eV wide, and another zero could have counted. Its energy hasn't been tested against measurement."], "values": {"unscreened_plasma_energy_of_free_electrons_eV": 3.24, "least_unscreened_plasma_energy_over_polarisations_eV": 1.81, "polarisation_of_plasmon_and_onset": "across c", "lowest_plasmon_eV": 17.62, "interband_onset_eV": null, "reflectance_percent": {"450 nm": 54, "550 nm": 51, "633 nm": 46, "650 nm": 45}, "permittivity_at_633_nm": {"ε1": 16, "ε2": 16}, "interband_ε2": {"0.5 eV": 0.69, "0.75 eV": 2.1, "1 eV": 6.9, "1.25 eV": 9.7, "1.5 eV": 11, "2 eV": 16, "3 eV": 13, "5 eV": 6.4}, "colour_CIELAB": {"L*": 76, "a*": -4, "b*": -4, "C*": 5}, "sunlight_absorbed_by_an_opaque_piece_percent": 55, "daylight_through_a_10_nm_film_percent": 20, "width_of_hyperbolic_range_eV": 0.08, "absorption_of_a_small_sphere_in_water_um2_per_um3": {"400 to 700 nm": 12, "700 to 1350 nm": 3.3}, "mean_interband_ε2_from_800_to_2500_nm": 6.2}, "structure": {"origin_choice": 2, "cell": {"a": 4.045, "c": 6.145}, "sites": [["Li", "2c", 0.25, 0.25, 0.3234], ["Ir", "2a", 0.75, 0.25, 0], ["Ge", "2c", 0.25, 0.25, 0.7704]], "relaxed_in": "r²SCAN", "starting_structure": "a calculated one from the Alexandria database"}, "ground_state": {"method": "r²SCAN", "program": "dft", "energy_above_hull_meV_per_atom": 0, "magnetic_order": "none"}, "notes_on_the_results": {"notes": ["The free electrons' plasma energy is 3.24 eV (3.8 across c and 1.8 along c). The plasmon is given for light polarised across c, where the crystal conducts best. That polarisation's ε₁ first rises through zero at 0.74 eV, but with an ε₂ of 6.2 that is too damped to count as a plasmon. The lowest zero that is sharp, or has little loss, is the plasmon at 17.62 eV. By axis, the lowest plasmons are: none under 8 eV (a zero at 0.74 eV is too damped) across c and 0.55 eV along c.", "Up to 8 eV, the mean ε₂ of the transitions between bands has a local peak of 26 at 2.4 eV. For light polarised across c, the ε₂ of the transitions between bands is already over 1 at 0.3 eV, the lowest energy that is looked at, so no onset is given. A clear window, in which it stays under 1 just above the plasmon, is looked for only where the plasmon lies under 5 eV.", "At 633 nm, depending on the polarisation, it reflects 47% across c and 44% along c, a contrast of 3 points.", "Between 0.5 and 5 eV, a small sphere of it in water absorbs with its most prominent peak at 0.70 eV, where its cross-section for each volume is 8.8 μm² per μm³ and ε is −3.6 + 5.9i for the polarisation that absorbs most. By 5 eV that cross-section has risen further, to 57. The sphere's plasmon needs ε₁ near −3.5 and a small ε₂.", "From 0.59 eV to 0.67 eV the crystal is hyperbolic: ε₁ is negative for one polarisation and positive for another, and in both larger in size than ε₂. The loss matters least at 0.62 eV, where ε is −13 + 6.5i across c and 3.2 + 1.5i along c. Its lower end is set by the positive ε₁, and just beyond it ε is 1.6 + 1.9i along c. Its upper end is set by the negative ε₁, and just beyond it ε is −5.8 + 5.8i across c."]}, "run_times": {"this_property": ["r²SCAN single point with independent-particle optics (6 atoms, 576 k-points, 77 bands, k·p interpolation between the k-points): 52 s on 4 vCPUs (Intel Xeon)."]}}